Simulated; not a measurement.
{"formula": "Cu2ZnSnSe3S", "space_group": "P1", "property": "Pockels effect", "method": {"name": "r²SCAN perturbation theory for χ⁽²⁾, the Raman tensors, the Born charges and the vibrations at Γ, in a clamped cell at 0 K and at low optical frequency", "program": "The DFT code, with our own scripts for combining those by Veithen, Gonze and Ghosez's formula", "known_error": "The error of these figures isn't known, since our tests against measurement counted no such run."}, "notes": ["Where a cation has a lone pair, as Pb, Bi and Sn can, r²SCAN can greatly overstate the polar distortion, as it did in PbTiO₃ and Sn₂P₂S₆.", "The values leave out spin–orbit coupling.", "The remaining notes are on the crystal's structure and ground state.", "The ground state's two gaps alone don't show whether spin–orbit coupling has inverted the bands.", "r²SCAN puts Cu's and Ag's filled d levels too high, so such a compound's gap is typically 0.6 to 1.1 eV too narrow, and can close."], "caution": "Some of these results are doubtful; see the notes after them.", "values": {"largest_r_pm_per_V": null, "largest_n3r_pm_per_V": null, "largest_n3r_over_the_permittivity_along_the_field_pm_per_V": null}, "structure": {"cell": {"a": 5.624, "b": 5.628, "c": 6.874, "alpha": 114.06, "beta": 113.92, "gamma": 90.15}, "sites": [["Cu", "1a", 0, 0, 0], ["Cu", "1a", 0.2948, 0.7635, 0.5278], ["Zn", "1a", 0.5274, 0.4821, 0.0081], ["Sn", "1a", 0.7695, 0.2396, 0.5152], ["Se", "1a", 0.1619, 0.6408, 0.775], ["Se", "1a", 0.3737, 0.3729, 0.254], ["Se", "1a", 0.9129, 0.8533, 0.2542], ["S", "1a", 0.6445, 0.1124, 0.771]], "relaxed_in": "r²SCAN", "starting_structure": "a calculated one from the Materials Project"}, "ground_state": {"method": "r²SCAN", "program": "dft", "energy_above_hull_meV_per_atom": 16, "magnetic_order": "none"}, "notes_on_the_results": {"notes": ["This run failed a check, so its figures are only in these notes, as calculated, and aren't given as values. In r²SCAN the gap is only 0.19 eV, which is too small for us to rely on a response of third order. In r²SCAN the least direct gap is only 0.19 eV, which is too small for us to rely on a response of third order. The program's own bound on the numerical error of its third-order response, in r²SCAN, stayed over a quarter of the largest entry on the meshes that were tried. In r²SCAN the least direct gap is only 0.19 eV, which is too small for us to rely on the response to a field.", "The electrons' response keeps r²SCAN's own gap, which is about 0.2 eV on its k-mesh, though a mesh can miss the band edges. The cell is clamped, as above its acoustic resonances, so the part that a piezoelectric strain adds is left out.", "r in pm/V, with its electrons' and its ions' parts in brackets, and x along a, y along b and z normal to both: r₂₂ = +8.36 (+8.29, +0.07), r₆₃ = −5.65 (−4.70, −0.95), r₄₁ = −5.32 (−4.65, −0.68), r₃₂ = +5.24 (+4.66, +0.58), r₅₂ = −5.14 (−4.57, −0.57), r₄₃ = +4.87 (+4.74, +0.13), and the other independent entries are smaller.", "The largest coefficient for any polarisation of the light and direction of the field is 14.5 pm/V, for light polarised at θ = 59° from z and φ = −119° from x, and a field at θ = 59° from z and φ = −118° from x. The clamped permittivity along that field is 15.1.", "Of that coefficient, taken as positive, the electrons give +13.3 pm/V and the ions +1.24. The ions' largest parts come from the vibrations at 308 cm⁻¹ (−2.81 pm/V, with its kinetic energy 84% on S and 14% on Sn), 173 cm⁻¹ (+1.49 pm/V, with 59% on Se and 35% on Cu) and 177 cm⁻¹ (+1.06 pm/V, with 62% on Se and 32% on Cu).", "The electrons' refractive index n at low frequency is 3.469 for light polarised at θ = 57° from z and φ = 104° from x; 3.533 at θ = 71° from z and φ = −153° from x; 3.570 at θ = 39° from z and φ = −38° from x (x lies along a, and z is normal to a and b). A field E changes the refractive index n by −n³rE/2.", "The product n³r reaches 642 pm/V, for about the same light and field as r.", "The ratio of n³r to the clamped permittivity along the field reaches 42.6 pm/V, for about the same light and field as r.", "The k-points, the basis and the real-space grids leave an error of up to about 35% of the largest entry of χ⁽²⁾ or of the Raman tensors. That is the program's own bound, whose part from the k-points was 2 to 25 times the true error in our tests. Where copper's 3d shell is filled, it lies too high in r²SCAN, which tends to make the gap far too narrow, so the electrons' response may be several times too large."]}, "run_times": {"this_property": ["r²SCAN DFPT Raman tensors and χ⁽²⁾ with their ground state, 2 runs (8 atoms, 10×10×10 k-mesh for the field's response in a reduced basis): 92 min (180 k-points) and 2.8 h (4×4×4 k-mesh) on 16 vCPUs.", "r²SCAN DFPT Γ-point phonons, permittivity and Born charges with their ground state (8 atoms, 294 k-points, 1,440-point k-mesh for the field's response in a reduced basis): 73 min on 16 vCPUs (Intel Xeon).", "Together these used 88 vCPU-hours."]}}